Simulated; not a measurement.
{"material": "amorphous Zr₆₅Ni₃₅", "nominal_atomic_percent": {"Ni": 35.0, "Zr": 65.0}, "how_its_cells_were_made": "The learned potential PET-MAD-S 1.6 cooled 6 melts of about 100 atoms (starting temperature 1900 to 2100 K) at 15 to 16 K/ps, with its pressure corrected to DFT's, to 45% of their starting temperature, and then to 300 K in a few ps. VASP, in r²SCAN at one k-point, without spin, then relaxed each glass's atoms and volume at 0 K. So fast a quench leaves more disorder than a real glass has, and the composition may really crystallise or unmix.", "cell": "Number 3 of 6. One cell's values scatter about the glass's.", "atoms_in_the_cell": {"Ni": 35, "Zr": 65}, "structure": {"method": "A learned potential's quench, relaxed in r²SCAN by VASP.", "cubic_cell_side_angstrom": 12.296, "positions_angstrom": {"Ni": [[11.59, 8.33, 10.68], [9.67, 5.83, 0.83], [10.71, 12.07, 7.2], [3.93, 11.98, 7.86], [10.19, 0.65, 12.05], [0.4, 8.01, 7.1], [2.8, 9.53, 4.68], [6.35, 8.12, 3.4], [5.75, 3.2, 5.93], [3.93, 7.54, 12.18], [1.32, 10.94, 0.31], [8.65, 2.67, 9.05], [4.6, 10.46, 5.96], [6.35, 2.34, 1.56], [2.83, 6.82, 7.06], [11.08, 8.09, 0.99], [1.04, 2.82, 8.24], [6.39, 0.33, 3.19], [3.3, 1.81, 9.19], [9.43, 8.98, 9.56], [6.52, 4.19, 12.06], [0.18, 0.25, 3.67], [2.15, 5.08, 2.46], [0.44, 3.61, 1.01], [8.29, 11.25, 12.16], [9.75, 2.38, 6.52], [11.83, 8.41, 3.25], [2.73, 2.82, 0.96], [9.78, 9.41, 4.44], [6.48, 4.31, 9.52], [0.75, 4.92, 9.61], [4.76, 7.72, 8.41], [1.39, 10.04, 10.34], [0.31, 0.06, 10.76], [0.41, 4.57, 4.51]], "Zr": [[6.57, 9.31, 11.07], [5.59, 12.08, 9.87], [3.99, 9.97, 0.56], [1.2, 2.67, 10.86], [7.49, 10.63, 4.76], [10.06, 0.17, 4.64], [0.8, 5.22, 6.91], [1.22, 8.3, 0.3], [8.09, 4.42, 7.21], [3.86, 9.39, 9.96], [1.47, 7.43, 4.67], [3.19, 0.42, 1.89], [4.73, 4.54, 1.67], [10.04, 4.54, 4.87], [6.39, 5.32, 4.14], [4.83, 10.5, 3.35], [8.62, 0.68, 1.84], [2.51, 9.61, 7.27], [1.46, 0.21, 8.21], [8.16, 0.54, 7.31], [8.56, 5.1, 10.65], [7.77, 2.34, 4.5], [5.47, 0.43, 5.92], [10.55, 3.18, 11.9], [7.56, 9.79, 1.82], [9.22, 7.33, 2.93], [10.87, 1.16, 9.3], [12.14, 10.32, 5.48], [5.89, 12.29, 0.61], [5.74, 2.34, 8.35], [4.66, 2.3, 3.71], [5.37, 5.51, 7.19], [9.08, 8.04, 11.94], [7.52, 7.3, 8.76], [5.27, 6.16, 10.62], [10.9, 3.96, 8.55], [10.8, 2.67, 2.75], [10.9, 7.22, 5.53], [9.34, 9.72, 6.96], [6.29, 9.96, 7.8], [11.71, 5.95, 11.47], [0.17, 0.76, 1.1], [3.17, 4.45, 8.96], [8.68, 11.32, 9.72], [11.81, 10.05, 8.68], [4.57, 2.73, 11.37], [2.42, 12.19, 5.1], [7.8, 7.32, 5.8], [8.16, 4.1, 1.78], [6.58, 6.91, 1.12], [1.61, 7.32, 9.5], [12.17, 1.99, 6.04], [2.85, 12.29, 11.08], [11.06, 10.57, 11.69], [3.68, 7.41, 2.48], [7.77, 1.93, 11.25], [10.6, 10.54, 2.31], [2.44, 5.4, 12.13], [3.04, 2.5, 6.47], [4.73, 7.92, 5.42], [3.36, 5.02, 4.77], [11.98, 5.81, 2.34], [1.42, 10.26, 2.74], [1.59, 2.64, 3.41], [10.62, 6.94, 8.57]]}}, "density": {"method": "The volume that VASP's r²SCAN gave after the learned potential's quench.", "known_error": "Against 31 measured amorphous metals it was 3% high on average, and its root-mean-square error in a change was 9%.", "g_per_cm3": 7.13}, "resistivity": {"method": "Calculated by the Kubo–Greenwood formula, in r²SCAN without spin, by our plane-wave PAW DFT code, at 500 eV on a shifted 3×3×3 mesh. The formula's delta function is broadened to a half-width of 0.1 eV at 1/e of its height. The conductivity is averaged over the axes. The structure is VASP's relaxed one, with no thermal motion, so the temperature enters only by the Fermi function. Spin–orbit coupling, localisation beyond the cell, and a real sample's impurities, voids and surfaces are left out.", "known_error": "It narrowly missed our bar on 93 measured amorphous metals with under 40% of Mn, Fe and Co. It was about 10% low on average, and the root-mean-square error of the logarithm was 26% (32% among films), against 53% for one constant. By a split made afterwards, the 71 that are based on transition metals give 21% against 28%, with 83% of clearly different pairs in the right order, where our bar is 85%. All ten that measure over 300 µΩ cm came out at 0.4 to 0.7 of that. Only one of the 93 held nitrogen, and none was a boride or phosphide of an early transition metal.", "at_300_k_microohm_cm": 167.0, "at_other_broadenings_microohm_cm": {"0.05 eV": 166.0, "0.2 eV": 163.0, "0.4 eV": 156.0}, "notes_on_the_results": {"cautions": ["Among the checked alloys that were calculated at 100 to 200 µΩ cm, one constant did as well as this method (22%), so a small difference from another such alloy may not be real."]}}, "density_of_states": {"method": "Our sums over the same levels, in r²SCAN without spin, by our plane-wave PAW DFT code, each broadened by exp(−x²/s²) with s = 0.15 eV, and counting both spins.", "known_error": "It wasn't checked against measurements. A measured Sommerfeld coefficient is larger than the bare one, by the electrons' coupling to vibrations and spins.", "at_the_fermi_level_per_ev_and_atom": 0.99}, "run_times": ["r²SCAN ground state and Kubo–Greenwood sums in our DFT code (100 atoms): 358 s on 16 vCPUs (AMD EPYC)."]}